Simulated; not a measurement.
{"formula": "UHfTe4", "space_group": "P2/m", "property": "band gap", "method": {"name": "HSE06, without phonons or spin–orbit coupling", "program": "dft", "known_error": "We have no test on such magnets, and in our tests on four magnetic dioxides of actinides HSE06 missed the measured gap by 0.3 eV on average."}, "notes": ["Whether the gap is direct is judged in the zone of the magnetic cell, which is twice as large as the crystal's primitive cell and folds its bands.", "HSE06 with spin–orbit coupling isn't set up here for magnets.", "Spin–orbit coupling, which is left out, splits a partly filled f shell, and may change this gap markedly.", "The remaining notes are on the crystal's structure and ground state.", "A partly filled 5f shell has several states in r²SCAN, and a calculation can end in one that is up to 0.1 eV per atom above the lowest, with another gap and another ranking of the magnetic orders. In our tests, r²SCAN's volumes for metals with moments on uranium ran from 4% too small to 7% too large.", "DFT can miss strong correlation in the 5f bands of uranium, so the real states at the Fermi level may be quite different.", "r²SCAN+rVV10 can give a metal moments that are too large, or that the real one lacks, and can choose the wrong order."], "caution": "The crystal's structure or ground state is in some doubt; see the notes after the results.", "values": {"band_gap_eV": 0.82, "gap_type": "indirect", "least_direct_gap_eV": 0.87, "band_gap_with_spin_orbit_eV": null}, "structure": {"cell": {"a": 6.756, "b": 4.156, "c": 7.242, "beta": 90.61}, "sites": [["U", "1a", 0, 0, 0], ["Hf", "1f", 0, 0.5, 0.5], ["Te", "2m", 0.2537, 0, 0.3492], ["Te", "2n", 0.2627, 0.5, 0.8168]], "relaxed_in": "r²SCAN+rVV10", "starting_structure": "a calculated one from the Alexandria database"}, "ground_state": {"method": "r²SCAN+rVV10", "program": "dft", "energy_above_hull_meV_per_atom": 80, "band_gap_eV": 0.0, "band_gap_with_spin_orbit_eV": 0.0, "magnetic_order": "antiferromagnetic", "kind_of_order_is_decided_in_this_method": false}, "notes_on_the_results": {"notes": ["The structure was relaxed as a metal's, since r²SCAN+rVV10 leaves it no gap.", "The remaining notes are on the crystal's structure and ground state.", "The ground state's moments on uranium are the spins alone, without the orbital moments that spin–orbit coupling brings. The real moments on uranium, and their order, may be quite different, and in many such metals they vanish.", "The magnetic order is undecided, since the lowest states are too close to rank with confidence."]}, "run_times": {"this_property": ["HSE06 single point with band energies, 3 runs (12 atoms, 40 k-points, spin-polarised): from 24 min (bands at 5 k-points) to 55 min (bands at 8 k-points) on 32 vCPUs (Intel Xeon), summing to 1.8 h.", "PBEsol+U single point, 2 runs (12 atoms, 6 k-points, spin-polarised): 10 to 34 s each on 4 vCPUs (Intel Xeon).", "PBEsol+U search for the lowest filling of the orbitals (12 atoms, 6 k-points, spin-polarised, light settings): 30 s on 4 vCPUs (Intel Xeon).", "Together these used 59 vCPU-hours."]}}